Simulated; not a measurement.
{"formula": "VOF3", "space_group": "P2_1/c", "property": "point defect", "of": {"defect": "interstitial H"}, "method": {"name": "DD-RSH-CAM supercell at one k-point, with the atoms held where r²SCAN+rVV10 left them after a search in PBEsol, and corrected for its size", "program": "VASP 6.6.1, with our DFT code for the band gap and the permittivities, and pydefect 0.10.1 for the correction", "known_error": "This sort of defect wasn't checked systematically, but donors' levels deeper than 0.1 eV were 0.4 eV from measured ones on average, and anion vacancies' 0.2 eV."}, "notes": ["Charges from +1 to −1 were calculated, in a supercell of 80 atoms whose images lie 10.7 Å apart. There, at one mean-value k-point, away from Γ, VASP relaxed twelve defect structures with PBEsol, and then, with r²SCAN+rVV10, the best at each charge that the defect held. A relaxation stops, often at its first step in the second functional, once it is predicted to gain under 4 meV more in the first or 8 meV in the second, and that gain is counted. One that runs out of steps may have up to 50 meV left. The size correction (after Kumagai and Oba) uses a static permittivity of 3.7 to 6.4 by axis.", "VASP then ran DD-RSH-CAM on three of the defect's structures and on the perfect cell, with the atoms held. Those are the states that were stable in r²SCAN or might become so, and the hybrid hasn't tested any other charge. The valence-band top is the perfect cell's highest level, moved by r²SCAN's step from its k-point to the true top, and the gap of 8.6 eV is DD-RSH-CAM's by our DFT code. DD-RSH-CAM's share of exact exchange falls from 100% at short range to 38% at long range, which is the inverse of the crystal's electronic permittivity, and is half way between at 0.3 Å. Where a band edge is made of d levels whose shell isn't full, DD-RSH-CAM's gap can be far too wide: by 1 to 3 eV in the monoxides from MnO to NiO (Liu et al., 2020, J. Phys.: Condens. Matter 32, 015502). In our tests it is 0.7 eV too wide in TiO₂, whose shell is empty, and in LiCoO₂, whose cobalt has no moment, it is 6.5 eV where HSE06 gives 4.2.", "Only its likeliest places were calculated, so a lower one may have been missed. Only the nearest neighbours are listed, so longer bonds may be left out.", "The remaining notes are on the crystal's structure and ground state.", "In our tests on thirteen oxides of pentavalent V, the gap in r²SCAN was from 13% narrower than the measured one to 30% wider, and more often wider."], "caution": "Some of these results are doubtful; see the notes after them.", "structure": {"cell": {"a": 5.483, "b": 4.991, "c": 9.255, "beta": 91.19}, "sites": [["V", "4e", 0.1746, 0.0836, 0.3758], ["O", "4e", 0.3029, 0.1664, 0.9406], ["F", "4e", 0.0478, 0.2066, 0.2102], ["F", "4e", 0.1537, 0.6365, 0.0458], ["F", "4e", 0.4105, 0.6105, 0.8146]], "relaxed_in": "r²SCAN+rVV10", "starting_structure": "a measured one from the Crystallography Open Database"}, "values": {"host_band_gap_eV": 8.64, "stable_charges": [1, 0], "further_charges_may_be_stable": true, "transition_levels": [{"charges": "+1/0", "above_valence_band_eV": 3.93, "below_conduction_band_eV": 4.71}]}, "ground_state": {"method": "r²SCAN+rVV10", "program": "our DFT code", "energy_above_hull_meV_per_atom": 0, "magnetic_order": "none"}, "notes_on_the_results": {"notes": ["A charge of −1 isn't counted, since its last carriers may belong to the host, and stay near the defect only in so small a cell. But it may be a real state of the defect.", "As the Fermi level rises through the gap, the defect's charge seems to go from +1 to 0, then −1. (+1/0) lies 3.93 eV above the valence-band top and 4.71 eV below the conduction-band bottom. (0/−1) isn't settled, and came out 8.63 eV above the valence-band top and 0.01 eV below the conduction-band bottom.", "Counting from the valence-band top, the study from r²SCAN+rVV10's energies, in HSE06's gap of 5.4 eV, has (+1/0) at 3.61 eV. That puts (+1/0) 1.78 eV below HSE06's conduction-band bottom.", "At a charge of +1, it has 2 O at 1.15 to 1.29 Å. At a charge of 0, with one unpaired electron and 75% of the atoms' spin on one V, it has 2 O at 1.12 to 1.31 Å. At a charge of −1, it has 1 O at 1.01 Å.", "At a charge of −1, DD-RSH-CAM leaves a force of 6.6 eV/Å, net of any in the perfect cell, on an atom, so that state might gain up to some tenths of an eV by relaxing."]}, "run_times": {"this_property": ["Our DFT code, r²SCAN DFPT permittivity and Born charges with their ground state (20 atoms, 36 k-points, further k-points of its own for the field's response): 8 s on 16 vCPUs (AMD EPYC).", "Our DFT code, RPA@r²SCAN dielectric matrix at one q-point with its ground state (20 atoms, 4 k-points, 1,056 empty bands, 150 eV screening cutoff): 25 s on 16 vCPUs (AMD EPYC).", "Our DFT code, DD-RSH-CAM single point (20 atoms, 24 k-points): 60 s on 16 vCPUs (AMD EPYC).", "Our DFT code, DD-RSH-CAM's screened stand-in single point with band energies (20 atoms, 24 k-points, bands at 5 k-points): 2.0 min on 16 vCPUs (AMD EPYC).", "Our DFT code, r²SCAN single point (20 atoms, 36 k-points): 10 s on 4 vCPUs (AMD EPYC).", "Our DFT code, r²SCAN single point (20 atoms, 150 k-points): 8 s on 16 vCPUs (AMD EPYC).", "Our DFT code, r²SCAN single point with band energies, 2 runs (20 atoms, 36 k-points): 7 s (bands at 46 k-points) and 9 s (bands at 93 k-points) on 16 vCPUs (AMD EPYC).", "Our DFT code, r²SCAN single point with band energies (20 atoms, 72 k-points, bands at 4 k-points): 16 s on 4 vCPUs (AMD EPYC).", "Our DFT code, HSE06 single point with band energies (20 atoms, 24 k-points, bands at 5 k-points): 71 s on 16 vCPUs (AMD EPYC).", "Our DFT code, r²SCAN DFPT Γ-point phonons, permittivity and Born charges with their ground state (20 atoms, 36 k-points, further k-points of its own for the field's response): 46 s on 16 vCPUs (AMD EPYC).", "pydefect, finite-size charge corrections, 14 runs: 2 to 4 s each on 4 vCPUs (AMD EPYC), summing to 35 s.", "Its runs, timed or not, include those on the perfect crystal, and the semilocal search for the defect's structures."]}}